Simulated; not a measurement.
{"formula": "CsFeI4", "space_group": "Ccce", "property": "relaxed structure and formation energy", "method": {"name": "r²SCAN+U+rVV10 (U = 2.5 eV on Fe)", "program": "dft", "known_error": "On oxides and halides with a U in our tests, it missed measured formation enthalpies by 0.03 eV per atom and volumes by 2% on average. Its competing phases and elements may have used any of our builds. Put on one zero, their energies agreed within 0.13 meV per atom in nine of ten, but about one magnetic run in fifty ended in another state."}, "notes": ["A learned potential took the relaxation's first steps, and DFT finished it. No distortion of lower symmetry was looked for, except any that an order of spins or orbitals brings, so the crystal may be unstable against one.", "The values with spin–orbit coupling rest on a further run, with no atom moved and the spins started along c. All the others leave it out.", "The hull is built from a list of measured and predicted phases of these elements, in the same method. Most of those were relaxed by a learned potential and then loosely by DFT, which in a few left the potential's cell as it was.", "The energies of the metals with a U, and of O₂, F₂ and Cl₂, each have a shift that is fitted to measured formation enthalpies.", "The formation energy is relative to bcc Cs, Fe's fitted energy and solid I₂.", "Its gap is called direct or indirect in the zone of the magnetic cell, which is twice as large as the crystal's primitive cell and folds its bands.", "In our tests on five chlorides and bromides, the gap in r²SCAN with a U was up to 1.5 eV too narrow.", "r²SCAN+U+rVV10 can choose the wrong magnetic order, or give one to a crystal that really has none."], "values": {"formation_energy_eV_per_atom": -0.774, "energy_above_hull_meV_per_atom": 70, "band_gap_eV": 1.45, "gap_is_direct": false, "least_direct_gap_eV": 1.48, "density_g_per_cm3": 3.94, "volume_Å3_per_atom": 48.92, "magnetic_order": "antiferromagnetic", "kind_of_order_is_decided_in_this_method": true, "net_moment_μB_per_formula_unit": 0.0, "formation_energy_with_spin_orbit_eV_per_atom": -0.764, "band_gap_with_spin_orbit_eV": 1.36, "dimensions_of_bonding": 2, "is_polar": false, "nearest_neighbours_Å": {"Fe–I": 2.56, "Cs–I": 3.89}, "neighbours": {"Cs": "8 I (4 at 3.89 and 4 at 4.01 Å)", "Fe": "4 I at 2.56 Å [FeI₄ tetrahedron, angles 104 to 113°]", "I": "1 Fe at 2.56 Å and 2 Cs at 3.89 and 4.01 Å"}, "lowest_mixture_of_other_formulas": [{"formula": "CsFeI3", "space_group": "P6_3/mmc", "share_of_atoms": 0.417, "formation_energy_eV_per_atom": -1.002, "structure_is_by_analogy": true}, {"formula": "CsI3", "space_group": "Pnma", "share_of_atoms": 0.333, "formation_energy_eV_per_atom": -0.954, "structure_is_from": "the Materials Project"}, {"formula": "FeI2", "space_group": "C2/m", "share_of_atoms": 0.25, "formation_energy_eV_per_atom": -0.431, "structure_is_from": "the Materials Project"}], "energy_above_that_mixture_meV_per_atom": 70}, "measured": ["Measured on CsFeI4 (P21/c): volume 43.56 Å³/atom (diffraction)."], "structure": {"origin_choice": 2, "cell": {"a": 9.644, "b": 12.998, "c": 9.367}, "sites": [["Cs", "4a", 0, 0.25, 0.25], ["Fe", "4b", 0, 0.25, 0.75], ["I", "16i", 0.1476, 0.1284, 0.5973]], "relaxed_in": "r²SCAN+U+rVV10 (U = 2.5 eV on Fe)", "before_relaxation": {"source": "a calculated one from the Alexandria database", "space_group": "P4_2/nmc", "origin_choice": 2, "cell": {"a": 8.254, "c": 9.679}, "sites": [["Cs", "2a", 0.75, 0.25, 0.75], ["Fe", "2b", 0.75, 0.25, 0.25], ["I", "8g", 0.25, 0.0042, 0.5986]]}}, "notes_on_the_results": {"notes": ["The crystal's relaxation began in space group P4_2/nmc with 12 atoms in the primitive cell, and didn't keep that symmetry.", "The strongest bonds, judged by their lengths, form layers, and the shortest contact between those is I–I at 3.88 Å.", "Another structure of this formula, a measured one (COD 8103982) in space group P2_1/c, lies 45 meV per atom below the crystal. That structure has a formation energy of −0.819 eV per atom and 43.3 Å³ per atom, and is listed with 24 atoms in its primitive cell. On its own mesh of k-points, that structure's gap is 1.5 eV in r²SCAN+U+rVV10 (a full calculation may find another magnetic order, and a gap that differs by about 1 eV).", "Occupations of the d shells' natural orbitals, out of 1 for each spin, with U = 2.5 eV on Fe: Fe, majority 1.00 × 5 and minority 0.33, 0.31, 0.30, 0.12, 0.10."]}, "run_times": {"relaxation_and_ground_state": ["The learned potential PET-OMat, first guess at the structure, which DFT may not use (12 atoms): 9 s on 4 vCPUs (AMD EPYC).", "r²SCAN+U+rVV10 single point, 5 runs (12 atoms, spin-polarised): from 19 s to 39 s (both of those: 3×3×3 k-mesh, light settings) on 4 vCPUs (Intel Xeon), summing to 2.3 min.", "r²SCAN+U+rVV10 single point, 4 runs (24 atoms, 8 k-points, spin-polarised, light settings): 12 to 19 s each on 16 vCPUs (Intel Xeon), summing to 63 s.", "r²SCAN+U+rVV10 relaxation, 4 runs (spin-polarised): from 8 s (12 atoms, 64 k-points, 2 steps) to 1.7 min (24 atoms, 36 k-points, 10 steps) on 16 vCPUs, summing to 3.0 min.", "r²SCAN+U+rVV10 single point (12 atoms, 3×3×3 k-mesh, light settings): 34 s on 4 vCPUs (Intel Xeon).", "r²SCAN+U+rVV10 single point with band energies, 4 runs (24 atoms, spin-polarised): from 51 s (8 k-points, bands at 13 k-points) to 3.8 min (36 k-points, bands at 47 k-points) on 16 vCPUs (Intel Xeon), summing to 7.7 min.", "r²SCAN+U+rVV10+SOC single point with band energies (24 atoms, 8 k-points, bands at 13 k-points): 58 s on 16 vCPUs (AMD EPYC).", "Together these used 3.6 vCPU-hours."]}}